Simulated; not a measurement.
{"formula": "Ca3InN3", "space_group": "Cmcm", "property": "relaxed structure and formation energy", "method": {"name": "r²SCAN", "program": "dft", "known_error": "On compounds other than oxides and halides in our tests, it missed measured formation enthalpies by 0.06 eV per atom and volumes by 1.6% on average. Its competing phases and elements may have used any of our builds. Put on one zero, their energies agreed within 0.13 meV per atom in nine of ten, but about one magnetic run in fifty ended in another state."}, "notes": ["A learned potential took the relaxation's first steps, and DFT finished it. No distortion of lower symmetry was looked for, except any that an order of spins or orbitals brings, so the crystal may be unstable against one.", "The hull is built from a list of measured and predicted phases of these elements, in the same method. Most of those were relaxed by a learned potential and then loosely by DFT, which in a few left the potential's cell as it was.", "A label such as Ca1 counts that element's sites, in the structure's order.", "The formation energy is relative to fcc Ca, tetragonal In and N₂ molecules."], "caution": "Some of these results are doubtful; see the notes after them.", "structure": {"cell": {"a": 9.132, "b": 10.407, "c": 5.031}, "sites": [["Ca", "4c", 0, 0.1026, 0.25], ["Ca", "8g", 0.2464, 0.3791, 0.25], ["In", "4c", 0, 0.6707, 0.25], ["N", "4c", 0, 0.881, 0.25], ["N", "8g", 0.2227, 0.6233, 0.25]], "relaxed_in": "r²SCAN", "before_relaxation": {"source": "a calculated one from the Open Quantum Materials Database", "space_group": "Cmcm", "cell": {"a": 9.122, "b": 10.369, "c": 5.026}, "sites": [["Ca", "4c", 0, 0.1033, 0.25], ["Ca", "8g", 0.2461, 0.3787, 0.25], ["In", "4c", 0, 0.6684, 0.25], ["N", "4c", 0, 0.881, 0.25], ["N", "8g", 0.2246, 0.6226, 0.25]]}}, "values": {"formation_energy_eV_per_atom": -0.755, "energy_above_hull_meV_per_atom": 57, "cohesive_energy_eV_per_atom": 4.04, "band_gap_eV": 0.42, "gap_is_direct": true, "least_direct_gap_eV": 0.42, "density_g_per_cm3": 3.85, "volume_Å3_per_atom": 17.08, "magnetic_order": "none", "dimensions_of_bonding": 3, "is_polar": false, "nearest_neighbours_Å": {"In–N": 2.09, "Ca–N": 2.31}, "neighbours": {"Ca1": "5 N (1 at 2.31, 2 at 2.52 and 2 at 2.54 Å) [CaN₅ square pyramid]", "Ca2": "5 N at 2.32 to 2.68 Å [CaN₅ square pyramid]", "In": "3 N (2 at 2.09 and 1 at 2.19 Å) [InN₃, flat, with angles of 104 and 153°]", "N1": "1 In at 2.19 Å and 5 Ca (1 at 2.31, 2 at 2.32 and 2 at 2.52 Å)", "N2": "1 In at 2.09 Å and 5 Ca at 2.53 to 2.68 Å"}, "shortest_distances_of_other_pairs_Å": {"Ca–In": 3.17, "Ca–Ca": 3.28}, "lowest_mixture_of_other_formulas": [{"formula": "CaN", "space_group": "C2/m", "share_of_atoms": 0.571, "formation_energy_eV_per_atom": -0.856, "structure_is_by_analogy": true}, {"formula": "CaInN", "space_group": "Cmcm", "share_of_atoms": 0.429, "formation_energy_eV_per_atom": -0.752, "structure_is_from": "our own calculations"}], "energy_above_that_mixture_meV_per_atom": 57}, "notes_on_the_results": {"notes": ["With a gap as narrow as this crystal's, r²SCAN can put the wrong valley lowest, as it does in Ge.", "Through its 5 N, Ca1 shares edges with 8 Ca, and corners with 4 Ca (Ca–N–Ca 89 to 172°) and 5 In. Through its 5 N, Ca2 shares edges with 7 Ca and 1 In, and corners with 6 Ca (Ca–N–Ca 89 to 179°) and 3 In. Through its 3 N, In shares edges with 2 Ca, and corners with 11 Ca.", "Another structure of this formula, one built by analogy with a form of Ca₃AlN₃, in space group P2_1/c, lies 1 meV per atom below the crystal, which counts as a tie, and its volume is about 3% smaller.", "No moments survive from a start with parallel spins.", "The band gap is direct, at Γ.", "In r²SCAN, a gap as narrow as this crystal's is often half the real one, or less."]}, "run_times": {"relaxation_and_ground_state": ["The learned potential PET-MAD, first guess at the structure, which DFT may not use (14 atoms): 14 s on 4 vCPUs (Intel Xeon).", "r²SCAN single point, 2 runs (14 atoms): 17 s (168 k-points) and 19 s (48 k-points, spin-polarised) on 4 vCPUs (AMD EPYC).", "r²SCAN relaxation (14 atoms, 90 k-points, 6 steps): 11 s on 16 vCPUs (AMD EPYC).", "r²SCAN single point with band energies (14 atoms, 90 k-points, bands at 97 k-points): 11 s on 16 vCPUs (AMD EPYC).", "r²SCAN single point with band energies (14 atoms, 90 k-points, bands at 4 k-points): 10 s on 4 vCPUs (AMD EPYC).", "Together these used 9.9 vCPU-minutes."]}}